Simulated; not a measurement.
{"formula": "BaCaCo2Fe2O7", "space_group": "P1", "property": "relaxed structure and formation energy", "method": {"name": "r²SCAN+U (U = 2.3 eV on Co and 2.5 eV on Fe)", "program": "dft", "known_error": "On oxides and halides with a U in our tests, it missed measured formation enthalpies by 0.03 eV per atom and volumes by 1% on average. Its competing phases and elements may have used any of our builds. Put on one zero, their energies agreed within 0.13 meV per atom in nine of ten, but about one magnetic run in fifty ended in another state."}, "notes": ["The hull is built from a list of measured and predicted phases of these elements, in the same method. Most of those were relaxed by a learned potential and then loosely by DFT, which in a few left the potential's cell as it was.", "The energies of the metals with a U, and of O₂, F₂ and Cl₂, each have a shift that is fitted to measured formation enthalpies.", "A label such as Ba1 counts that element's sites, in the structure's order.", "The formation energy is relative to bcc Ba, fcc Ca, Co's fitted energy, Fe's fitted energy and O₂'s fitted energy.", "Its gap is called direct or indirect in the zone of the magnetic cell, which is twice as large as the crystal's primitive cell and folds its bands.", "In our tests on oxides, the gap in r²SCAN with a U missed measured ones by 0.5 eV on average, and was about as often too wide as too narrow.", "r²SCAN+U can choose the wrong magnetic order, or give one to a crystal that really has none."], "caution": "Some of these results are doubtful; see the notes after them.", "values": {"formation_energy_eV_per_atom": -2.04, "energy_above_hull_meV_per_atom": 15, "band_gap_eV": 1.51, "gap_is_direct": false, "least_direct_gap_eV": 1.53, "density_g_per_cm3": 4.77, "volume_Å3_per_atom": 13.9, "magnetic_order": "antiferromagnetic", "kind_of_order_is_decided_in_this_method": true, "net_moment_μB_per_formula_unit": 0.0, "dimensions_of_bonding": 3, "is_polar": true, "nearest_neighbours_Å": {"Fe–O": 1.83, "Co–O": 1.92, "Ca–O": 2.26, "Ba–O": 2.74}, "neighbours": {"Ba1": "12 O (6 at 2.74 to 2.96 and 6 at 3.45 to 3.68 Å), 6 Co at 3.43 to 3.68 Å and 1 Ca at 3.53 Å [distorted BaO₁₂ anticuboctahedron; 3 more O at 4.31 to 4.34 Å]", "Ba2": "9 O at 2.76 to 3.38 Å [3 more O at 3.55 to 3.64 Å]", "Ca1 and Ca2": "6 O at 2.26 to 2.45 Å [CaO₆ octahedron, angles 82 to 96°]", "Co1, Co2, Co3 and Co4": "4 O at 1.92 to 2.07 Å [CoO₄ tetrahedron, angles 100 to 122°]", "Fe1, Fe2, Fe3 and Fe4": "4 O at 1.83 to 1.98 Å [FeO₄ tetrahedron, angles 102 to 120°]", "O1": "1 Fe at 1.83 Å, 1 Co at 1.92 Å (Fe–O–Co 112°), 1 Ca at 2.35 Å and 2 Ba at 3.20 and 3.64 Å", "O2, O4 and O8": "2 Co at 1.92 to 1.94 Å (107° apart), 1 Ca at 2.26 to 2.27 Å and 2 Ba at 2.86 to 2.97 Å", "O3": "1 Fe at 1.85 Å, 1 Co at 1.95 Å (Fe–O–Co 110°), 1 Ca at 2.33 Å and 2 Ba at 3.34 and 3.46 Å", "O5, O6, O7 and O14": "1 Fe at 1.86 to 1.87 Å, 1 Co at 1.92 to 1.98 Å (Fe–O–Co 108 to 114°), 1 Ca at 2.36 to 2.38 Å and 1 Ba at 2.74 to 2.76 Å", "O9": "1 Fe at 1.86 Å and 3 Co at 2.02 Å", "O10": "3 Fe (1 at 1.96, 1 at 1.97 and 1 at 1.98 Å) and 1 Co at 2.07 Å", "O11": "2 Fe at 1.87 Å (116° apart), 1 Ca at 2.43 Å and 2 Ba at 3.38 and 3.45 Å", "O12 and O13": "2 Fe at 1.87 to 1.90 Å (117 to 118° apart), 1 Ca at 2.43 to 2.45 Å and 1 Ba at 2.86 Å"}, "shortest_distances_of_other_pairs_Å": {"Co–Co": 3.1, "Co–Fe": 3.1, "Fe–Fe": 3.17, "Ca–Fe": 3.57, "Ca–Co": 3.59, "Ba–Fe": 3.68}, "lowest_mixture_of_other_formulas": [{"formula": "BaFe2O4", "space_group": "Cmc2_1", "share_of_atoms": 0.538, "formation_energy_eV_per_atom": -2.172, "structure_is_from": "the Materials Project"}, {"formula": "CoO", "space_group": "P6_3mc", "share_of_atoms": 0.308, "formation_energy_eV_per_atom": -1.233, "structure_is_from": "the Materials Project"}, {"formula": "CaO", "space_group": "Fm-3m", "share_of_atoms": 0.154, "formation_energy_eV_per_atom": -3.293, "structure_is_from": "the Materials Project"}], "energy_above_that_mixture_meV_per_atom": 15}, "structure": {"cell": {"a": 6.369, "b": 6.377, "c": 10.261, "alpha": 89.72, "beta": 89.83, "gamma": 60.15}, "sites": [["Ba", "1a", 0, 0, 0], ["Ba", "1a", 0.3296, 0.3375, 0.5581], ["Ca", "1a", 0.0006, 0.0026, 0.6562], ["Ca", "1a", 0.3322, 0.3367, 0.1551], ["Co", "1a", 0.0068, 0.5152, 0.8474], ["Co", "1a", 0.324, 0.8702, 0.3483], ["Co", "1a", 0.4734, 0.0132, 0.8468], ["Co", "1a", 0.5143, 0.4771, 0.8452], ["Fe", "1a", 0.6624, 0.6763, 0.5975], ["Fe", "1a", 0.6642, 0.6687, 0.0872], ["Fe", "1a", 0.8165, 0.333, 0.3453], ["Fe", "1a", 0.8656, 0.813, 0.3415], ["O", "1a", 0.1365, 0.2058, 0.3016], ["O", "1a", 0.143, 0.1899, 0.7861], ["O", "1a", 0.185, 0.6762, 0.2886], ["O", "1a", 0.1877, 0.6623, 0.7793], ["O", "1a", 0.3571, 0.8932, 0.5332], ["O", "1a", 0.437, 0.9815, 0.0361], ["O", "1a", 0.5835, 0.4389, 0.0338], ["O", "1a", 0.6579, 0.1523, 0.7786], ["O", "1a", 0.665, 0.6717, 0.7791], ["O", "1a", 0.6741, 0.6663, 0.2781], ["O", "1a", 0.6892, 0.1384, 0.292], ["O", "1a", 0.7602, 0.3676, 0.5253], ["O", "1a", 0.8763, 0.7704, 0.5225], ["O", "1a", 0.9769, 0.5854, 0.0351]], "relaxed_in": "r²SCAN+U (U = 2.3 eV on Co and 2.5 eV on Fe)", "before_relaxation": {"source": "a calculated one from the Materials Project", "space_group": "Cm", "cell": {"a": 11.097, "b": 6.448, "c": 10.395, "beta": 90.02}, "sites": [["Ba", "2a", 0, 0, 0], ["Ba", "2a", 0.3264, 0, 0.4928], ["Ca", "2a", 0.3279, 0, 0.8613], ["Ca", "2a", 0.9977, 0, 0.3612], ["Co", "2a", 0.4935, 0, 0.1743], ["Co", "2a", 0.8396, 0, 0.6787], ["Co", "4b", 0.2474, 0.2436, 0.1732], ["Fe", "2a", 0.6644, 0, 0.424], ["Fe", "2a", 0.6642, 0, 0.9263], ["Fe", "4b", 0.0796, 0.2459, 0.6739], ["O", "2a", 0.1616, 0, 0.2284], ["O", "2a", 0.1647, 0, 0.7312], ["O", "2a", 0.5058, 0, 0.9939], ["O", "2a", 0.6563, 0, 0.2343], ["O", "2a", 0.6741, 0, 0.74], ["O", "2a", 0.8193, 0, 0.4945], ["O", "4b", 0.0861, 0.2679, 0.4854], ["O", "4b", 0.242, 0.2665, 0.9852], ["O", "4b", 0.4084, 0.2525, 0.724], ["O", "4b", 0.4125, 0.2372, 0.2307]]}}, "notes_on_the_results": {"notes": ["DFT reaches this structure both by itself and after a learned potential has taken the relaxation's first steps. No distortion of lower symmetry was looked for, except any that an order of spins or orbitals brings, so the crystal may be unstable against one.", "The crystal's relaxation began in space group Cm with 26 atoms in the primitive cell, and didn't keep that symmetry.", "Through its 12 O, Ba1 shares faces with 4 Ca, edges with 7 Co and 5 Fe, and corners with 12 Ba. Through its 9 O, Ba2 shares a face with 1 Ca, edges with 3 Ca, 4 Co and 2 Fe, and corners with 6 Ba, 1 Co and 5 Fe. Through its 6 O, Ca1 shares a face with 1 Ba, edges with 3 Ba, and corners with 7 Co and 5 Fe. Through its 6 O, Ca2 shares faces with 4 Ba, and corners with 5 Co and 7 Fe. Through their 4 O, Co1, Co3 and Co4 each share edges with 3 Ba, and corners with 3 Ca, 4 Co (Co–O–Co 107 to 110°) and 2 Fe. Through its 4 O, Co2 shares edges with 2 Ba, and corners with 1 Ba, 3 Ca and 6 Fe. Through its 4 O, Fe1 shares corners with 3 Ba, 3 Ca, 4 Co and 2 Fe (Fe–O–Fe 117 to 118°). Through its 4 O, Fe2 shares edges with 3 Ba, and corners with 3 Ca, 4 Co and 2 Fe (Fe–O–Fe 110 to 111°). Through their 4 O, Fe3 and Fe4 each share edges with 2 Ba, and corners with 1 Ba, 3 Ca, 2 Co and 4 Fe (Fe–O–Fe 109 to 118°).", "The CoO in the mixture lies 4 meV per atom below its usual form, which is in space group Fm-3m (COD 1533087).", "No other structure of this formula was found to lie lower.", "Occupations of the d shells' natural orbitals, out of 1 for each spin, with U = 2.3 eV on Co and 2.5 eV on Fe: Co1, majority 1.00, 0.99 × 3, 0.98 and minority 0.99 × 2, 0.14, 0.12, 0.10; Co2, majority 1.00, 0.99 × 3, 0.98 and minority 0.99, 0.98, 0.14, 0.12, 0.08; Co4, majority 0.99 × 4, 0.98 and minority 0.99 × 2, 0.14, 0.12, 0.10; Co3, majority 0.99 × 4, 0.98 and minority 0.99 × 2, 0.14, 0.12, 0.10. Other sites are left out.", "The electrons with a U may settle in several states, and this is the lowest that a search found in this cell."]}, "run_times": {"relaxation_and_ground_state": ["The learned potential PET-OMat, first guess at the structure, which DFT may not use (26 atoms): 11 s on 4 vCPUs (AMD EPYC).", "r²SCAN+U single point, 22 runs (26 atoms, 24 k-points): from 17 s (light settings) to 1.7 min (spin-polarised) on 4 vCPUs (AMD EPYC), summing to 14 min.", "r²SCAN+U single point, 193 runs: from 10 s (26 atoms, 24 k-points, spin-polarised, light settings) to 3.2 min (52 atoms, 54 k-points, spin-polarised) on 16 vCPUs, summing to 94 min.", "r²SCAN+U search for the lowest filling of the orbitals, 4 runs (26 atoms, spin-polarised, light settings): from 4.3 min to 35 min (both of those: 9 k-points) on 4 vCPUs (AMD EPYC), summing to 50 min.", "r²SCAN+U search for the lowest filling of the orbitals, 2 runs (52 atoms, 4 k-points, spin-polarised, light settings): 50 to 67 s each on 16 vCPUs (AMD EPYC).", "r²SCAN+U relaxation, 18 runs (spin-polarised): from 13 s (26 atoms, 18 k-points, 2 steps) to 2.6 min (26 atoms, 50 k-points, 8 steps) on 16 vCPUs, summing to 23 min.", "r²SCAN+U single point (26 atoms, 24 k-points, spin-polarised): 14 min on 16 vCPUs (AMD EPYC).", "r²SCAN+U single point with band energies, 2 runs (52 atoms, 54 k-points, spin-polarised): 2.8 min (bands at 38 k-points) and 2.9 min (bands at 62 k-points) on 16 vCPUs (AMD EPYC).", "Together these used 42 vCPU-hours."]}}